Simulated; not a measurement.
{"property": "formation energy and charge levels of a defect in a 2D semiconductor or insulator", "host": "monolayer WSi₂N₄ (MoSi₂N₄ type (α₁))", "formula": "WSi2N4", "defect": "C on an outer site of N", "symbol": "C_N", "series": ["Atoms on an outer site of N, in monolayer WSi₂N₄, with what is put in changing", "Monolayers with C on the site of an anion, with the host changing"], "method": "Plane-wave PAW DFT in our DFT code, on a free-standing monolayer that repeats only in its plane, with no symmetry and no vibrations. r²SCAN+rVV10 made 55 rough relaxations in a cell of 112 sites at one k-point, from different sites, remade bonds, random moves and net spins, and from the lowest neutral shapes among 120 relaxations in the learned potential PET-MAD and in another. r²SCAN+rVV10 relaxed the lowest few at each charge in the main cell of 252 sites at Γ, and HSE06, which has no dispersion here, relaxed the lowest few of those, and each charge's shape at the next. r²SCAN+rVV10 also tried HSE06's lowest. rev-vdW-DF2 relaxed only r²SCAN+rVV10's lowest, or failing that HSE06's. Each of these three functionals has its own lattice, which is held. Forces were brought under 0.025 eV/Å. The charges from −2 to +2 were tried. The screened hybrid is a single point on HSE06's structure. It is r²SCAN with a share of exact exchange that follows the sheet's calculated screening, from 11% at short range to 100% at long range. Spin–orbit coupling is only in the values that name it, which are single points with any moment along the normal. Each listed charge's lowest state in the main cell was tested by our DFT code's search for lower electronic states. A charged cell is corrected to a lone defect by our own form of the dielectric-slab correction (after Komsa and others, Phys. Rev. X 4, 031044), with r²SCAN+rVV10's static polarisabilities and the far atoms' potentials.", "lab_check_and_known_error": "This kind missed its lab check for levels, sites and ionisation energies, and passed it for the type of doping. The levels were measured by tunnelling in Mo and W dichalcogenides on substrates, while these sheets are free, and are themselves uncertain by 0.1 to 0.35 eV. With spin–orbit shifts added, HSE06's one-electron levels missed 21 measured depths by 0.30 eV on average (14% of the gap, against a mark of 10%), mostly by being shallower, and ordered 87% of clearly different pairs rightly. Its charge transition levels missed 12 by 0.29 eV (15%), the screened hybrid's by 0.27 (14%), and both ordered only 55% rightly. HSE06 had the measured type of doping in 24 of 26 cases, and the site, shape or spin in 10 of 14, some of them measured on thicker crystals, and two hosts' ionisation energies missed by 3% on average. Before doubtful measurements were set aside those were 25 of 29, 10 of 15 and, for three hosts, 6%. No formation energy was checked against a measurement. In r²SCAN+rVV10, and mostly in Mo and W dichalcogenides, a cell about twice as large moved formation energies and levels by 0.02 eV on average (under 1% of the mean energy or gap), though a shallow carrier's can move by 0.2. In that functional VASP repeated 49 formation energies to 0.02 eV on average (0.7% of their mean size), and 99 levels to under 0.01 eV (0.3% of the gap). In 59 cases from across this kind, a search with three times the starts found an HSE06 state that was over 0.1 eV lower (4% of a typical gap) at 10 of 195 charges, by up to 0.85 eV, though at none in a Mo or W dichalcogenide.", "definitions": "A defect counts as named while its guests stay near their sites and no other atom leaves its own by most of a bond. Other defects of the same atoms, such as swaps, weren't searched in full. Charge transition levels are thermodynamic, between the lowest shapes and spins found at each charge, and include the weakly screened energy of charging a sheet in vacuum. Of the band gaps, only the screened hybrid's and G₀W₀'s have that energy too, so a level just beyond another method's edge (a negative depth) can be inside a free sheet's gap. The screened hybrid's depths can be a few tenths of an eV too large, as its gap is mostly wider than G₀W₀'s and lacks spin–orbit coupling. A substrate or a dielectric would narrow the gap, and make donors and acceptors shallower. A carrier spreads over the cell if its mean weight on the outer half of the atoms is over 60% of that on all. A charge that is only such a carrier isn't counted, and a method that doesn't hold a charge has no value for its levels. A defect that is positive at mid-gap acts as a donor, and one that is negative as an acceptor, while a neutral one may still be a deep trap. There two charges are given where a level lies within 0.1 eV, and a neutral defect's spread carrier counts as given up. The screening length is 2π times the in-plane polarisability. One-electron levels are Kohn–Sham eigenvalues above that method's valence band, aligned by the far atoms with no charge correction. They're among the ten bands on either side of the last filled one, less those that spread over the cell. Without spin or spin–orbit coupling each holds two electrons. HSE06's solid reservoirs have r²SCAN+rVV10's cells, which are scaled to its own minimum unless they hold layers, chains or molecules. In a limit that is rich in one of the host's elements, the monolayer sets the other's, and no further compound is considered. A method in which the monolayer is unstable against its elements has no such limits. Heights count from the bent sheet, and nearest atoms are in Å from the defect's middle, with z along the normal. Moments are Hirshfeld's. A small v is a vacancy.", "notes": ["At the charge +2, r²SCAN+rVV10 didn't hold a further hole at the defect.", "At the charge +1, r²SCAN+rVV10 didn't hold a further hole at the defect.", "At the charge -2, r²SCAN+rVV10 didn't hold a further electron at the defect."], "host_values": {"lattice_constants_Å": {"HSE06": [2.889], "r²SCAN+rVV10": [2.892], "rev-vdW-DF2": [2.907]}, "bonds_in_HSE06_Å": {"Si–N": [1.73, 1.74], "W–N": [2.08]}, "band_gap_eV": {"HSE06": 2.64, "screened hybrid": 3.26, "r²SCAN+rVV10": 2.24, "rev-vdW-DF2": 2.08, "r²SCAN+rVV10 with spin–orbit coupling": 2.23, "G₀W₀ from r²SCAN, on HSE06's structure": 3.07}, "valence_band_from_the_vacuum_eV": {"HSE06": -5.48, "screened hybrid": -5.79, "r²SCAN+rVV10": -5.22, "rev-vdW-DF2": -5.35, "r²SCAN+rVV10 with spin–orbit coupling": -5.22}, "static_screening_length_in_r²SCAN+rVV10_Å": 46.8, "formation_energy_eV_per_formula_unit": {"HSE06": -7.08, "r²SCAN+rVV10": -7.95, "rev-vdW-DF2": -7.24}}, "formation_energy_when_neutral_eV": {"caution": "Some of these results are doubtful; see the notes after them.", "from graphite and N₂ gas": {"HSE06": 3.45, "r²SCAN+rVV10": 3.36, "rev-vdW-DF2": 3.13}, "notes_on_the_results": {"caution": ["A carrier spreads over the cell, so this value depends on the cell's size. In r²SCAN+rVV10 it moves by +0.13 eV from Γ to the zone's boundary."]}}, "charge_with_the_Fermi_level_at_mid_gap": {"HSE06": "-1", "screened hybrid": "-1", "r²SCAN+rVV10": "-1", "rev-vdW-DF2": "-1"}, "charges_stable_within_the_gap": {"HSE06": [0, -1], "screened hybrid": [0, -1]}, "charge_transition_levels": [{"transition": "(0/-1)", "caution": "Some of these results are doubtful; see the notes after them.", "from_the_vacuum_eV": {"HSE06": -5.03, "screened hybrid": -4.98, "r²SCAN+rVV10": -4.83, "rev-vdW-DF2": -4.96, "r²SCAN+rVV10 with spin–orbit coupling": -4.82}, "above_the_valence_band_eV": {"HSE06": 0.45, "screened hybrid": 0.81, "r²SCAN+rVV10": 0.39, "rev-vdW-DF2": 0.39, "r²SCAN+rVV10 with spin–orbit coupling": 0.39}, "below_the_conduction_band_eV": {"HSE06": 2.19, "screened hybrid": 2.45, "r²SCAN+rVV10": 1.85, "rev-vdW-DF2": 1.69, "r²SCAN+rVV10 with spin–orbit coupling": 1.83}, "notes_on_the_results": {"caution": ["A carrier spreads over the cell, so this is a shallow, band-like level whose depth is mostly set by the cell's size, above all in the screened hybrid. In r²SCAN+rVV10 it moves by -0.13 eV from Γ to the zone's boundary."]}}], "agreement_of_the_methods": "HSE06, r²SCAN+rVV10 and rev-vdW-DF2 agree on the sign of the formation energy from the elements, and span 0.32 eV, or 9% of the largest. HSE06, screened hybrid, r²SCAN+rVV10 and rev-vdW-DF2 agree on its charge at mid-gap. From the vacuum, the 4 functionals' (0/-1) levels span 0.20 eV, or 8% of HSE06's gap.", "states": [{"charge": 0, "method": "HSE06", "net_spin_μB": 1, "structure": "One C lies 0.17 Å outwards from a site of N, with 3 Si at 1.76 Å.", "Bader_charges_e": ["C -2.82"], "holes_spread_over_the_cell": 1, "one_electron_levels_in_the_gap_eV": {"HSE06": [], "r²SCAN+rVV10 with spin–orbit coupling": []}, "nearest_atoms": ["C 0.00 0.00 3.66", "Si -1.43 0.82 3.05", "Si 0.00 -1.65 3.05", "Si 1.43 0.82 3.05", "N 0.00 -1.68 1.26", "N -1.45 0.84 1.26", "N 1.46 0.84 1.26", "N -1.46 2.53 3.47", "N 1.46 -2.54 3.47", "N 2.93 0.00 3.47", "N 1.46 2.53 3.47", "N -2.93 0.00 3.47", "N -1.46 -2.53 3.47"]}, {"charge": -1, "method": "HSE06", "net_spin_μB": 0, "structure": "One C lies 0.18 Å outwards from a site of N, with 3 Si at 1.76 Å.", "Bader_charges_e": ["C -2.84"], "one_electron_levels_in_the_gap_eV": {"HSE06": [], "r²SCAN+rVV10 with spin–orbit coupling": []}, "charge_correction_eV": 1.17, "nearest_atoms": ["C 0.00 0.00 3.67", "Si -1.43 0.82 3.05", "Si 0.00 -1.65 3.05", "Si 1.43 0.82 3.05", "N 0.00 -1.68 1.27", "N -1.46 0.84 1.27", "N 1.46 0.84 1.27", "N -1.46 2.53 3.48", "N 1.46 -2.54 3.48", "N 2.93 0.00 3.48", "N 1.46 2.53 3.48", "N -2.93 0.00 3.48", "N -1.46 -2.53 3.48"]}], "run_times": ["r²SCAN+rVV10 single point in our DFT code (112 atoms): 21 s on 4 vCPUs (AMD EPYC).", "r²SCAN+rVV10 rough relaxations of the search, up to eight in turn, in our DFT code, 14 runs (112 atoms): 38 to 4,794 s each on 4 vCPUs (AMD EPYC 9755).", "relaxations with a learned potential, and not DFT (112 atoms): 10 s on one shared H100.", "relaxations with the learned potential PET-MAD, and not DFT (112 atoms): 286 s on 16 vCPUs (AMD EPYC).", "r²SCAN+rVV10 single point in our DFT code, 4 runs (252 atoms): 49 to 314 s each on 16 vCPUs (AMD EPYC, Intel Xeon 6975P-C, Intel Xeon Platinum 8259CL).", "r²SCAN+rVV10 relaxation in our DFT code, 6 runs (252 atoms): 148 to 741 s each on 16 vCPUs (AMD EPYC 9755, Intel Xeon Platinum 8259CL).", "HSE06 single point in our DFT code (252 atoms): 15 s on one H200.", "HSE06 relaxation in our DFT code, 2 runs (252 atoms): 24 to 27 s each on one H100.", "HSE06 search for a lower electronic state in our DFT code, 2 runs (252 atoms): 62 to 68 s each on one H100.", "r²SCAN+rVV10 search for a lower electronic state in our DFT code, 2 runs (252 atoms): 442 to 1,304 s each on 16 vCPUs (Intel Xeon 6975P-C, Intel Xeon Platinum 8259CL).", "screened hybrid single point in our DFT code (252 atoms): 31 s on one H200.", "screened hybrid single point with a search for a lower electronic state in our DFT code, 2 runs (252 atoms): 70 to 166 s each on one H100.", "rev-vdW-DF2 single point in our DFT code (252 atoms): 57 s on 16 vCPUs (AMD EPYC).", "rev-vdW-DF2 relaxation with a search for a lower electronic state in our DFT code, 2 runs (252 atoms): 129 to 513 s each on 16 vCPUs (AMD EPYC 9755, Intel Xeon 6975P-C).", "r²SCAN+rVV10 spin–orbit single point in our DFT code (252 atoms): 18 s on one H200.", "r²SCAN+rVV10 spin–orbit single point with a search for a lower electronic state in our DFT code, 2 runs (252 atoms): 35 to 61 s each on one H100."]}